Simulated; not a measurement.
{"material": "amorphous SiO₂/largely crystalline HfO₂ with an oxide layer of 75% Ge and 25% Ca", "family": "dipole layers between amorphous silica and largely crystalline hafnia", "design": {"dopant": "Ge", "codopant": "Ca", "share": 25}, "added_cations_1e14_per_cm2": {"Ca": 1.81, "Ge": 5.44}, "method": "Learned potentials made this structure. NEP89 quenched the two films, and PET-MAD relaxed them, and then, with every mass set to 25 u, melted the middle of the stack at 5000 K, held it at 3200 K for 4.5 ps, cooled it to 1400 K in 9 ps and then to 100 K, and relaxed it. r²SCAN at 500 eV (PAW, Γ point, dipole correction) then relaxed it for up to 12 steps, towards 0.12 eV/Å. Atoms tagged 0 stayed where the potentials put them, and those tagged 2 moved as one body. The undoped stacks' and crystalline oxides' values were calculated beforehand in the DFT code, with the same PAW files. A threshold shift is the vacuum step of a blank, which is the same stack with a layer of HfO₂, less this stack's.", "check_against_measurements": "This method missed its check: for six elements, differences between mean shifts were 0.32 V off, where 0.25 was allowed and predicting no change gives 0.44. That supports a large change's direction, and not its size. The other quantities are unchecked. No measured shift was compared for Ca. No measured shift was compared for Ge.", "limits": "There is no silicon channel, gate metal or fixed charge, and the layer was put at the interface by hand. The potentials have no explicit long-range electrostatics. PET-MAD's energies favour large dipoles more than r²SCAN's do, so it probably exaggerates differences between layers. The slab's free faces can set its gap. The melt's height is fixed by an assumed volume for each oxide, which the added thickness mostly repeats.", "note": "This is one small glass. Its step scatters from glass to glass by 0.6 to 1.2 V, depending on the layer, so only the mean of many is a prediction. A state's shares are as the DFT code divides it among the atoms, and another division would give other shares.", "zero_of_the_shifts": "The blank only adds HfO₂ to HfO₂, which should shift nothing, yet its vacuum step lies 0.26 ± 0.05 V from that of the stack with no layer, for an unknown cause. So the zero of these shifts is unsure by about that much, and those from the blank were mostly more negative than the measured ones. This layer's mean shift is negative from the blank and positive from the stack with no layer, so the calculation doesn't show which way it moves a threshold.", "threshold_shift_of_all_cells_V": {"mean": -0.26, "standard_error": 0.087, "cells": 128, "mean_from_the_stack_with_no_layer": 0.005}, "r2SCAN": {"vacuum_step_hafnia_less_silica_eV": -0.128, "slab_gap_eV": 3.75, "highest_filled_state_shares": {"O": 0.96, "Si": 0.0, "Hf": 0.03, "Ge": 0.01, "Ca": 0.0}, "lowest_empty_state_shares": {"O": 0.64, "Si": 0.08, "Hf": 0.05, "Ge": 0.17, "Ca": 0.05}, "threshold_shift_V": -1.254, "largest_force_left_eV_per_angstrom": 0.457, "dopants": {"Ca": {"effective_coordination_number": 3.26, "oxygen_bond_angstrom": 2.257, "share_of_its_oxygens_on_Si": 0.14, "share_of_its_oxygens_on_Hf": 0.71}, "Ge": {"effective_coordination_number": 4.13, "oxygen_bond_angstrom": 1.77, "share_of_its_oxygens_on_Si": 0.24, "share_of_its_oxygens_on_Hf": 0.57}}, "Si_O_Si_bridges": 43, "oxygens_on_one_Si": 10, "O_O_bonds": 0}, "structure_from_the_learned_potentials": {"cell_angstrom": [10.5, 10.5, 29.0], "elements": "O O O O O O O O Si O Si O O O Si O Si O O Si O Si O O Si Si Si O O O Si O O O Si O Si O O O Si O O O O O O O O Si Si Si Si O Si O O O O Si O O Si O Si O Si O O O Si Si Hf O O Hf Hf O O O O Hf O O O O O Hf O Hf O O O O Hf O O Hf O Hf O Hf O O O O O O Hf O O O O Hf Hf Hf O Hf O O Hf O O O Hf O Hf O O O Hf Hf O O Hf O Hf O O O Hf O Hf O O Ge Ge Ge Ca O O O O Ge O O O O O O Ge O Ca Ge O O", "tags": "0010101011011011001010000001111001010101011010001010001011110011101010112121222212122121111211212112121222112222121121221121221221221121111212111111111111111111111111", "positions_angstrom": [[5.346, 7.885, 5.5], [6.791, 5.822, 5.901], [9.254, 0.795, 12.808], [0.037, 2.566, 6.716], [6.25, 7.612, 9.965], [3.437, 4.273, 8.135], [7.322, 6.99, 12.245], [1.665, 0.792, 5.748], [1.908, 0.227, 11.425], [6.005, 0.403, 10.126], [1.586, 2.216, 6.51], [7.717, 5.439, 10.138], [0.496, 0.644, 10.684], [2.336, 8.826, 7.246], [7.573, 0.25, 9.554], [1.776, 3.332, 10.008], [7.77, 0.373, 6.349], [4.191, 5.452, 5.876], [5.452, 5.262, 11.209], [1.474, 7.513, 7.723], [5.351, 2.467, 11.692], [8.383, 5.905, 6.17], [7.542, 0.557, 7.944], [5.347, 9.317, 7.696], [9.937, 8.491, 5.96], [5.214, 8.133, 8.811], [2.143, 9.734, 5.885], [3.83, 2.833, 15.126], [3.857, 8.328, 9.684], [3.373, 0.638, 10.828], [9.689, 1.384, 11.37], [5.153, 6.782, 7.896], [8.458, 3.424, 8.035], [0.827, 5.298, 11.474], [2.932, 2.97, 8.95], [1.402, 2.306, 18.148], [5.375, 6.476, 6.299], [7.028, 0.479, 14.266], [8.534, 5.994, 7.795], [1.748, 0.868, 12.868], [9.028, 3.075, 6.537], [9.288, 4.25, 14.848], [10.056, 4.761, 9.439], [8.937, 9.77, 6.05], [2.946, 6.786, 11.723], [9.098, 7.178, 5.423], [3.725, 9.862, 5.444], [1.899, 6.135, 6.943], [8.445, 1.392, 10.33], [8.52, 4.809, 8.906], [5.6, 10.186, 14.333], [2.922, 4.879, 6.704], [5.168, 9.394, 6.068], [10.449, 7.977, 7.414], [8.609, 0.043, 14.119], [0.84, 8.941, 5.181], [4.38, 0.372, 13.546], [1.478, 5.103, 14.04], [8.282, 9.346, 9.78], [0.428, 4.018, 10.593], [6.382, 10.398, 5.635], [2.355, 1.893, 7.896], [2.591, 7.864, 10.562], [4.364, 2.431, 9.414], [5.043, 3.989, 12.152], [8.192, 1.866, 5.841], [4.801, 1.4, 10.58], [2.261, 3.598, 5.912], [1.495, 7.36, 9.364], [8.988, 4.465, 5.686], [7.335, 7.822, 13.69], [6.6, 6.359, 10.94], [3.975, 2.425, 23.394], [4.246, 2.34, 18.171], [2.686, 4.178, 23.764], [2.775, 1.272, 14.488], [1.309, 4.177, 22.294], [0.187, 9.427, 21.997], [7.967, 5.92, 21.803], [7.961, 9.422, 21.803], [9.256, 4.219, 19.751], [3.971, 9.425, 23.394], [0.972, 2.304, 15.264], [5.44, 5.926, 21.996], [5.125, 7.675, 23.815], [8.972, 5.647, 17.544], [2.713, 9.425, 21.811], [5.491, 0.679, 18.665], [6.744, 4.185, 20.03], [5.462, 4.004, 18.443], [6.122, 4.23, 16.277], [7.931, 7.674, 23.755], [4.045, 0.654, 20.129], [6.635, 7.394, 20.208], [1.308, 7.678, 22.296], [1.336, 8.13, 20.158], [2.68, 0.675, 23.766], [2.837, 9.461, 19.791], [3.424, 4.096, 12.349], [3.977, 5.925, 23.392], [4.03, 4.124, 19.917], [6.56, 4.176, 22.289], [6.428, 6.089, 18.168], [10.372, 7.678, 23.819], [5.127, 4.176, 23.816], [2.683, 7.678, 23.767], [0.329, 9.688, 17.901], [7.568, 6.749, 14.882], [9.22, 9.425, 23.387], [2.717, 5.929, 21.81], [0.189, 2.427, 21.998], [5.436, 9.427, 21.999], [6.729, 2.348, 18.135], [9.222, 2.426, 23.387], [10.077, 9.459, 19.762], [0.036, 1.09, 17.038], [5.123, 0.676, 23.818], [2.826, 2.316, 19.646], [7.93, 0.678, 23.752], [10.37, 0.676, 23.816], [2.848, 5.77, 19.693], [9.427, 0.331, 15.479], [7.933, 4.178, 23.764], [6.173, 9.322, 18.432], [6.553, 0.677, 22.286], [7.964, 2.434, 21.804], [7.953, 5.155, 15.958], [0.192, 5.928, 22.003], [10.374, 4.174, 23.818], [4.799, 7.758, 16.885], [1.306, 0.677, 22.294], [9.221, 5.924, 23.39], [3.749, 5.314, 17.766], [9.266, 0.719, 19.357], [6.556, 7.677, 22.286], [5.841, 4.203, 13.547], [8.088, 6.014, 19.566], [2.411, 7.754, 16.292], [1.196, 5.968, 18.707], [2.715, 2.423, 21.812], [0.292, 4.099, 18.408], [5.437, 2.427, 21.998], [8.152, 2.374, 19.57], [1.543, 3.998, 20.145], [5.932, 8.641, 13.825], [3.559, 9.266, 16.456], [3.636, 6.475, 16.477], [0.525, 4.015, 15.11], [0.209, 7.355, 17.352], [3.561, 10.011, 18.018], [6.704, 0.952, 20.209], [1.435, 0.452, 20.181], [1.855, 9.092, 11.292], [2.23, 5.364, 12.512], [9.212, 7.717, 19.311], [4.05, 5.703, 14.97], [8.545, 8.921, 13.727], [5.036, 10.139, 15.87], [3.973, 7.58, 19.486], [0.888, 4.851, 16.568], [5.651, 7.688, 18.702], [9.426, 2.661, 17.589], [9.501, 7.691, 9.771], [4.892, 4.148, 15.021], [2.303, 10.342, 15.721], [10.097, 2.968, 11.475]]}, "structure_after_r2SCAN": {"cell_angstrom": [10.5, 10.5, 29.0], "elements": "O O O O O O O O Si O Si O O O Si O Si O O Si O Si O O Si Si Si O O O Si O O O Si O Si O O O Si O O O O O O O O Si Si Si Si O Si O O O O Si O O Si O Si O Si O O O Si Si Hf O O Hf Hf O O O O Hf O O O O O Hf O Hf O O O O Hf O O Hf O Hf O Hf O O O O O O Hf O O O O Hf Hf Hf O Hf O O Hf O O O Hf O Hf O O O Hf Hf O O Hf O Hf O O O Hf O Hf O O Ge Ge Ge Ca O O O O Ge O O O O O O Ge O Ca Ge O O", "tags": "0010101011011011001010000001111001010101011010001010001011110011101010112121222212122121111211212112121222112222121121221121221221221121111212111111111111111111111111", "positions_angstrom": [[5.346, 7.885, 5.5], [6.791, 5.822, 5.901], [9.425, 0.867, 12.802], [0.037, 2.566, 6.716], [6.302, 7.67, 9.937], [3.437, 4.273, 8.135], [7.662, 7.074, 12.081], [1.665, 0.792, 5.748], [1.967, 0.227, 11.406], [6.082, 0.489, 10.157], [1.586, 2.216, 6.51], [7.609, 5.31, 10.1], [0.568, 0.729, 10.694], [2.336, 8.826, 7.246], [7.64, 0.353, 9.582], [1.82, 3.362, 10.035], [7.77, 0.373, 6.349], [4.191, 5.452, 5.876], [5.474, 5.477, 11.316], [1.474, 7.513, 7.723], [5.36, 2.614, 11.589], [8.383, 5.905, 6.17], [7.542, 0.557, 7.944], [5.347, 9.317, 7.696], [9.937, 8.491, 5.96], [5.214, 8.133, 8.811], [2.143, 9.734, 5.885], [4.212, 2.733, 15.154], [3.888, 8.412, 9.679], [3.435, 0.635, 10.833], [9.771, 1.504, 11.37], [5.153, 6.782, 7.896], [8.458, 3.424, 8.035], [0.946, 5.385, 11.453], [2.932, 2.97, 8.95], [1.671, 2.176, 18.039], [5.375, 6.476, 6.299], [7.305, 0.462, 14.296], [8.534, 5.994, 7.795], [1.878, 0.621, 12.918], [9.028, 3.075, 6.537], [9.523, 4.481, 14.898], [10.047, 4.743, 9.477], [8.937, 9.77, 6.05], [3.025, 6.932, 11.727], [9.098, 7.178, 5.423], [3.725, 9.862, 5.444], [1.899, 6.135, 6.943], [8.532, 1.527, 10.315], [8.52, 4.809, 8.906], [5.848, 10.229, 14.187], [2.922, 4.879, 6.704], [5.168, 9.394, 6.068], [10.449, 7.977, 7.414], [8.886, 0.076, 14.131], [0.84, 8.941, 5.181], [4.659, 0.5, 13.442], [1.55, 5.583, 14.031], [8.375, 9.499, 9.963], [0.487, 4.098, 10.608], [6.382, 10.398, 5.635], [2.355, 1.893, 7.896], [2.625, 7.888, 10.498], [4.363, 2.389, 9.35], [5.119, 4.111, 12.143], [8.192, 1.866, 5.841], [4.844, 1.449, 10.567], [2.261, 3.598, 5.912], [1.572, 7.314, 9.349], [8.988, 4.465, 5.686], [7.599, 7.901, 13.556], [6.714, 6.421, 10.891], [4.381, 2.355, 23.32], [4.577, 2.247, 18.104], [3.092, 4.108, 23.69], [2.96, 1.346, 14.419], [1.715, 4.107, 22.22], [0.593, 9.357, 21.923], [8.373, 5.85, 21.729], [8.368, 9.352, 21.728], [9.658, 4.182, 19.739], [4.378, 9.355, 23.32], [1.383, 2.657, 14.678], [5.846, 5.856, 21.922], [5.532, 7.605, 23.741], [9.388, 5.645, 17.525], [3.119, 9.355, 21.737], [5.875, 0.599, 18.619], [7.136, 4.099, 19.908], [5.795, 3.89, 18.357], [6.46, 4.206, 16.203], [8.337, 7.604, 23.681], [4.436, 0.559, 20.07], [6.983, 7.29, 20.102], [1.715, 7.608, 22.221], [1.704, 8.083, 20.106], [3.087, 0.605, 23.691], [3.226, 9.385, 19.719], [3.503, 4.212, 12.42], [4.383, 5.855, 23.318], [4.418, 4.031, 19.848], [6.966, 4.107, 22.215], [6.904, 6.037, 18.0], [10.778, 7.608, 23.745], [5.534, 4.106, 23.742], [3.089, 7.608, 23.693], [0.707, 9.497, 17.918], [7.786, 6.874, 14.786], [9.626, 9.355, 23.312], [3.123, 5.859, 21.736], [0.596, 2.357, 21.924], [5.842, 9.357, 21.925], [7.064, 2.26, 18.046], [9.628, 2.356, 23.313], [10.442, 9.304, 19.773], [0.179, 0.916, 17.305], [5.529, 0.606, 23.744], [3.16, 2.205, 19.562], [8.336, 0.608, 23.677], [10.776, 0.606, 23.741], [3.26, 5.687, 19.626], [9.736, 0.313, 15.484], [8.339, 4.108, 23.69], [6.607, 9.273, 18.345], [6.959, 0.607, 22.212], [8.37, 2.364, 21.729], [8.16, 5.358, 16.014], [0.598, 5.858, 21.928], [10.78, 4.105, 23.743], [5.241, 7.693, 16.844], [1.713, 0.607, 22.219], [9.628, 5.854, 23.315], [4.143, 5.266, 17.701], [9.646, 0.617, 19.116], [6.962, 7.607, 22.211], [6.042, 4.191, 13.467], [8.474, 5.931, 19.508], [2.82, 7.742, 16.222], [1.584, 5.901, 18.696], [3.121, 2.353, 21.738], [0.641, 4.052, 18.343], [5.843, 2.357, 21.924], [8.5, 2.36, 19.478], [1.932, 3.887, 20.04], [6.212, 8.735, 13.553], [3.831, 9.293, 16.351], [4.058, 6.466, 16.434], [0.776, 4.243, 14.982], [0.643, 7.239, 17.28], [3.952, 9.948, 17.942], [7.139, 0.884, 20.13], [1.829, 0.405, 20.098], [1.761, 9.1, 11.142], [2.341, 5.514, 12.516], [9.595, 7.615, 19.356], [4.324, 5.634, 14.933], [8.863, 8.966, 13.552], [5.317, 10.002, 15.703], [4.356, 7.516, 19.4], [1.26, 4.843, 16.526], [6.049, 7.636, 18.576], [9.69, 2.66, 17.637], [9.811, 8.252, 10.814], [5.195, 4.088, 14.988], [2.603, 10.412, 15.678], [10.204, 3.058, 11.546]]}, "run_times": ["melt and quench of 2 cells with the learned potential PET-MAD, 64 runs (166 atoms): 2,285 to 4,811 s each on 4 vCPUs (AMD EPYC, Intel Xeon).", "r²SCAN relaxation, 128 runs (166 atoms): 95 to 694 s each on 16 vCPUs (AMD EPYC, Intel Xeon).", "HSE06 single point, 4 runs (166 atoms): 393 to 558 s each on 16 vCPUs (AMD EPYC)."]}